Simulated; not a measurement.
{"formula": "CoSi", "space_group": "P2_13", "property": "relaxed structure and ground state", "method": {"name": "r²SCANh", "program": "dft", "in_general": "The crystal is relaxed with density functional theory in a plane-wave PAW code, using r²SCANh, a hybrid of r²SCAN with a tenth of exact exchange, with spin. DFT starts from a learned potential's guess (PET-MAD or PET-OMat) where that lies near the starting structure, and from the starting structure too where the guess goes far. A few collinear magnetic orders are tried wherever a moment survives, and the relaxation keeps the starting symmetry unless such an order lowers it. All this is at 0 K, for perfectly ordered crystals, without zero-point energy, spin–orbit coupling, a Hubbard U or long-range dispersion forces. Here r²SCAN relaxes each crystal first and searches its magnetic orders. r²SCANh then relaxes it again on a coarser k-mesh, and its energy is corrected to the usual mesh by the change that r²SCAN shows between the two. That leaves an error of about 2 meV per atom in an insulator, and up to 20 in a metal. Where both functionals give a crystal no moments and a gap of over 0.15 eV, and r²SCAN shows that the coarser mesh displaces its structure, that is corrected in the same way.", "caveats": ["The hcp Co that was compared keeps the crystal's symmetry. In our tests in HSE06, a state of its d orbitals with lower symmetry lay up to 0.11 eV per atom below that, though still above fcc Co."]}, "notes": ["r²SCANh began from r²SCAN's result, and ran on a coarser k-mesh. Its energy is corrected to the usual mesh by the change that r²SCAN shows between the two, which in a metal leaves it uncertain by 5 to 20 meV per atom.", "The hcp Co that was compared keeps the crystal's symmetry. In our tests in HSE06, a state of its d orbitals with lower symmetry lay up to 0.11 eV per atom below that, though still above fcc Co."], "values": {"volume_Å3_per_atom": 10.36, "density_g_per_cm3": 6.97, "formation_energy_eV_per_atom": -0.37, "band_gap_eV": 0.0, "magnetic_order": "none"}, "structure": {"cell": {"a": 4.36}, "sites": [["Co", "4a", 0.1045, 0.1045, 0.1045], ["Si", "4a", 0.4066, 0.4066, 0.4066]], "relaxed_in": "r²SCANh", "starting_structure": "a measured one from the Crystallography Open Database", "before_relaxation": {"space_group": "P2_13", "cell": {"a": 4.438}, "sites": [["Co", "4a", 0.11, 0.11, 0.11], ["Si", "4a", 0.407, 0.407, 0.407]]}}, "measured": ["Measured at an unlisted temperature: a = 4.438 Å (Boren, Arkiv foer Kemi, Mineralogi och Geologi, A 11, 1, 1933; COD 1010036). Cells that old were often given in kX units, and so may be 0.2% too short. The relaxed volume is 5.2% smaller. In the measured cell, the relaxed fractional coordinates put every atom within 0.05 Å of its measured place."], "notes_on_the_results": {"notes": ["Relaxed CoSi: space group P2_13, 8 atoms in the primitive cell, 10.36 Å³ per atom, 6.97 g/cm³", "Neighbours: Co has 7 Si (1 at 2.28, 3 at 2.30 and 3 at 2.39 Å) and 6 Co at 2.68 Å. Si has 7 Co (1 at 2.28, 3 at 2.30 and 3 at 2.39 Å) and 6 Si at 2.70 Å.", "Formation energy: −0.370 eV per atom, from ferromagnetic fcc Co (space group Fm-3m; r²SCANh puts this form 136 meV per atom lower than hcp Co) and Si (space group Fd-3m).", "Magnetism: no moments. No lower state with moments came from a search in r²SCAN, or from a start with high spins in r²SCANh.", "r²SCAN had relaxed the crystal to 10.53 Å³ per atom.", "Band gap (r²SCANh): none, so it is a metal."]}, "run_times": {"this_calculation": ["The learned potential PET-OMat, first guess at the structure, which DFT may not use (8 atoms): 12 s on 4 vCPUs (AMD EPYC).", "r²SCAN single point, 8 runs (8 atoms): from 4 s (128 k-points) to 33 s (432 k-points, spin-polarised, light settings) on 4 vCPUs, summing to 2.0 min.", "r²SCAN single point, 4 runs (16 atoms, spin-polarised, light settings): from 9 s (6×6×6 k-mesh) to 13 s (216 k-points) on 16 vCPUs (Intel Xeon), summing to 45 s.", "r²SCAN relaxation (8 atoms, 432 k-points, 8 steps): 22 s on 4 vCPUs (Intel Xeon).", "r²SCANh single point, 3 runs (8 atoms, 128 k-points): from 15 s to 83 s (spin-polarised) on 16 vCPUs, summing to 2.6 min.", "r²SCANh relaxation (8 atoms, 128 k-points, 4 steps): 58 s on 16 vCPUs (AMD EPYC).", "Together these used 80 vCPU-minutes."]}}